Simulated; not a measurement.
{"material": "amorphous SiO₂/largely crystalline HfO₂ with an oxide layer of 75% Pb and 25% Sm", "family": "dipole layers between amorphous silica and largely crystalline hafnia", "design": {"dopant": "Pb", "codopant": "Sm", "share": 25}, "added_cations_1e14_per_cm2": {"Pb": 5.44, "Sm": 1.81}, "method": "Learned potentials made this structure. NEP89 quenched the two films, and PET-MAD relaxed them, and then, with every mass set to 25 u, melted the middle of the stack at 5000 K, held it at 3200 K for 4.5 ps, cooled it to 1400 K in 9 ps and then to 100 K, and relaxed it. r²SCAN in our DFT code at 500 eV (PAW, Γ point, dipole correction) then relaxed it for up to 12 steps, towards 0.12 eV/Å. Atoms tagged 0 stayed where the potentials put them, and those tagged 2 moved as one body. The undoped stacks' and crystalline oxides' values were calculated beforehand in our DFT code, with the same PAW files. A threshold shift is the vacuum step of a blank, which is the same stack with a layer of HfO₂, less this stack's. The learned potential is poor for open 4f shells, so it melted Y in place of Sm, and only the DFT relaxation tells the two apart. There Sm is trivalent, with its 4f electrons held in the core, so their levels are left out of the gap.", "check_against_measurements": "This method missed its check: for six elements, differences between mean shifts were 0.32 V off, where 0.25 was allowed and predicting no change gives 0.44. That supports a large change's direction, and not its size. The other quantities are unchecked. No measured shift was compared for Pb. No measured shift was compared for Sm.", "limits": "There is no silicon channel, gate metal or fixed charge, and the layer was put at the interface by hand. The potentials have no explicit long-range electrostatics. PET-MAD's energies favour large dipoles more than r²SCAN's do, so it probably exaggerates differences between layers. The slab's free faces can set its gap. The melt's height is fixed by an assumed volume for each oxide, which the added thickness mostly repeats.", "note": "This is one small glass. Its step scatters from glass to glass by 0.6 to 1.2 V, depending on the layer, so only the mean of many is a prediction. A state's shares are as our DFT code divides it among the atoms, and another division would give other shares.", "caution": "Some of these results are doubtful; see the notes after them.", "zero_of_the_shifts": "The blank only adds HfO₂ to HfO₂, which should shift nothing, yet its vacuum step lies 0.26 ± 0.05 V from that of the stack with no layer, for an unknown cause. So the zero of these shifts is unsure by about that much, and those from the blank were mostly more negative than the measured ones.", "threshold_shift_of_all_cells_V": {"mean": -0.701, "standard_error": 0.072, "cells": 126, "mean_from_the_stack_with_no_layer": -0.436}, "r2SCAN": {"vacuum_step_hafnia_less_silica_eV": -1.55, "slab_gap_eV": 3.084, "highest_filled_state_shares": {"Si": 0.02, "O": 0.71, "Hf": 0.0, "Pb": 0.26, "Sm": 0.01}, "lowest_empty_state_shares": {"Si": 0.0, "O": 0.41, "Hf": 0.59, "Pb": 0.0, "Sm": 0.0}, "threshold_shift_V": 0.389, "largest_force_left_eV_per_angstrom": 0.12, "dopants": {"Pb": {"effective_coordination_number": 3.55, "oxygen_bond_angstrom": 2.383, "share_of_its_oxygens_on_Si": 0.47, "share_of_its_oxygens_on_Hf": 0.47}, "Sm": {"effective_coordination_number": 5.31, "oxygen_bond_angstrom": 2.309, "share_of_its_oxygens_on_Si": 0.58, "share_of_its_oxygens_on_Hf": 0.42}}, "Si_O_Si_bridges": 42, "oxygens_on_one_Si": 12, "O_O_bonds": 0}, "structure_from_the_learned_potentials": {"cell_angstrom": [10.5, 10.5, 30.0], "elements": "Si Si O O Si O Si O Si Si O O O O O O Si O O Si O O Si O O O O O Si O O O O Si O O Si Si O O Si O Si Si O O Si Si O O O O O O Si O O O O O O O Si O O Si O Si Si O O Si O O O O O O Hf O Hf O O O Hf O O O O O O O Hf O O Hf O O O Hf O Hf Hf Hf Hf O Hf O Hf Hf O Hf O O O O O Hf O O Hf Hf O O Hf Hf O O O O O O O O O Hf Hf O O O Hf O Hf Hf Pb O Pb O O Pb Sm O O Pb Pb O Sm Pb O O O", "tags": "01010000111000011101111001001111111001100001110001010110001110011110111022211112211121111122122211112122122121122121211221212111121112221121111211111111111111111", "positions_angstrom": [[4.026, 0.804, 6.217], [8.912, 3.613, 13.726], [7.85, 9.579, 5.371], [8.009, 6.562, 9.836], [6.425, 9.243, 6.128], [7.815, 1.216, 8.585], [9.622, 6.257, 6.046], [5.628, 2.714, 8.864], [6.067, 4.407, 14.164], [2.622, 2.62, 10.726], [0.861, 5.853, 11.746], [0.784, 2.546, 5.526], [5.471, 4.987, 5.577], [0.204, 5.222, 5.346], [9.85, 6.064, 7.665], [5.711, 5.175, 9.79], [7.167, 2.514, 9.323], [2.208, 9.997, 9.748], [6.724, 6.075, 7.638], [7.14, 5.461, 9.061], [10.324, 4.454, 9.798], [3.555, 3.874, 10.264], [0.247, 4.4, 11.362], [9.876, 7.841, 5.699], [8.093, 5.905, 5.536], [6.015, 8.749, 13.654], [2.8, 4.302, 5.465], [1.184, 4.244, 7.539], [8.625, 8.33, 16.404], [8.08, 2.21, 13.438], [1.503, 6.334, 9.214], [2.083, 2.012, 9.316], [5.878, 3.439, 12.844], [4.709, 4.05, 9.168], [7.845, 3.964, 8.96], [3.598, 0.368, 7.75], [8.024, 10.09, 8.494], [1.133, 7.034, 10.643], [7.739, 4.706, 14.186], [4.524, 2.376, 6.061], [1.084, 0.961, 5.829], [5.212, 10.276, 5.744], [9.383, 9.387, 5.941], [8.652, 7.872, 10.564], [9.455, 4.129, 12.29], [3.358, 1.602, 11.681], [1.238, 4.073, 5.927], [2.177, 0.593, 8.539], [4.113, 4.438, 7.718], [6.016, 0.741, 12.81], [6.049, 7.687, 5.73], [2.321, 7.922, 11.205], [2.629, 0.649, 5.348], [8.171, 9.312, 9.915], [6.742, 2.12, 12.434], [6.734, 9.429, 7.731], [9.28, 9.691, 7.546], [1.032, 0.646, 7.417], [7.246, 2.203, 10.916], [1.343, 3.236, 11.578], [10.273, 7.879, 10.395], [10.432, 10.447, 5.248], [4.257, 4.004, 6.16], [8.316, 7.752, 12.114], [8.1, 2.716, 16.514], [2.623, 9.529, 11.276], [4.199, 9.551, 11.745], [0.467, 5.274, 8.559], [5.058, 9.919, 13.085], [9.378, 7.965, 17.852], [4.037, 10.212, 14.34], [6.55, 6.152, 6.044], [5.471, 9.848, 23.94], [7.937, 8.429, 22.598], [2.921, 9.972, 24.054], [1.223, 5.044, 18.351], [6.669, 6.532, 20.374], [0.158, 1.262, 22.007], [2.584, 3.059, 18.544], [10.444, 10.0, 24.097], [9.773, 1.425, 23.744], [0.375, 0.442, 14.991], [0.16, 8.29, 21.996], [5.498, 5.9, 14.078], [9.54, 4.763, 23.611], [2.814, 6.497, 16.4], [8.057, 9.841, 16.62], [9.313, 3.121, 20.003], [9.341, 9.927, 19.952], [0.22, 4.831, 21.966], [3.032, 6.629, 23.981], [7.961, 4.577, 22.427], [5.18, 1.458, 19.952], [0.536, 3.088, 23.89], [8.406, 6.455, 24.072], [6.692, 10.033, 22.371], [6.793, 8.396, 18.596], [4.093, 10.081, 20.162], [5.371, 5.013, 21.971], [2.682, 6.583, 18.444], [5.5, 1.373, 22.135], [5.222, 8.331, 19.841], [4.176, 8.312, 23.492], [1.866, 3.084, 22.365], [7.805, 10.224, 18.63], [2.688, 8.338, 22.078], [1.577, 10.035, 22.447], [6.502, 1.282, 18.278], [4.228, 1.125, 23.745], [10.444, 1.308, 19.879], [9.122, 4.873, 18.124], [9.598, 8.104, 23.649], [0.346, 6.515, 23.953], [4.137, 6.63, 19.861], [2.766, 4.877, 22.137], [9.122, 1.326, 18.331], [5.753, 1.816, 24.752], [5.21, 4.751, 19.898], [3.958, 8.554, 18.096], [8.623, 3.035, 24.453], [6.902, 6.404, 22.554], [10.418, 4.861, 19.886], [8.011, 0.945, 23.023], [1.329, 3.032, 20.222], [4.295, 5.012, 23.646], [7.764, 6.526, 18.584], [9.309, 8.152, 14.948], [3.778, 4.686, 18.292], [6.615, 10.281, 20.365], [3.452, 3.089, 23.815], [1.352, 10.07, 20.358], [6.589, 4.889, 18.34], [1.364, 6.613, 20.286], [5.524, 6.841, 23.928], [2.706, 1.22, 22.223], [1.659, 6.539, 22.383], [7.845, 3.151, 18.489], [5.428, 8.346, 21.87], [5.984, 4.368, 24.432], [3.975, 3.078, 20.243], [2.671, 10.102, 18.755], [1.477, 8.38, 18.376], [0.036, 8.247, 19.768], [6.813, 2.882, 23.513], [3.157, 4.51, 15.266], [1.796, 3.182, 16.621], [4.477, 8.077, 15.715], [5.402, 3.619, 15.419], [3.758, 1.36, 18.33], [2.459, 1.284, 13.765], [7.404, 7.143, 13.903], [1.212, 1.15, 18.297], [6.501, 3.057, 20.078], [6.375, 1.499, 15.87], [9.948, 9.875, 13.342], [1.635, 10.112, 12.448], [10.355, 1.867, 16.38], [0.032, 5.399, 16.343], [10.093, 3.525, 14.8], [7.515, 7.104, 16.392], [9.292, 6.603, 20.03]]}, "structure_after_r2SCAN": {"cell_angstrom": [10.5, 10.5, 30.0], "elements": "Si Si O O Si O Si O Si Si O O O O O O Si O O Si O O Si O O O O O Si O O O O Si O O Si Si O O Si O Si Si O O Si Si O O O O O O Si O O O O O O O Si O O Si O Si Si O O Si O O O O O O Hf O Hf O O O Hf O O O O O O O Hf O O Hf O O O Hf O Hf Hf Hf Hf O Hf O Hf Hf O Hf O O O O O Hf O O Hf Hf O O Hf Hf O O O O O O O O O Hf Hf O O O Hf O Hf Hf Pb O Pb O O Pb Sm O O Pb Pb O Sm Pb O O O", "tags": "01010000111000011101111001001111111001100001110001010110001110011110111022211112211121111122122211112122122121122121211221212111121112221121111211111111111111111", "positions_angstrom": [[4.026, 0.804, 6.217], [8.754, 3.702, 13.637], [7.85, 9.579, 5.371], [7.989, 6.57, 9.851], [6.425, 9.243, 6.128], [7.815, 1.216, 8.585], [9.622, 6.257, 6.046], [5.628, 2.714, 8.864], [5.873, 4.473, 14.014], [2.593, 2.658, 10.722], [0.761, 5.864, 11.752], [0.784, 2.546, 5.526], [5.471, 4.987, 5.577], [0.204, 5.222, 5.346], [9.85, 6.064, 7.665], [5.712, 5.168, 9.796], [7.173, 2.525, 9.295], [2.147, 9.968, 9.713], [6.724, 6.075, 7.638], [7.136, 5.466, 9.059], [10.297, 4.447, 9.77], [3.532, 3.897, 10.248], [0.177, 4.405, 11.336], [9.876, 7.841, 5.699], [8.093, 5.905, 5.536], [5.888, 8.826, 13.573], [2.8, 4.302, 5.465], [1.184, 4.244, 7.539], [8.51, 8.573, 16.303], [7.968, 2.263, 13.422], [1.518, 6.301, 9.243], [2.077, 2.003, 9.328], [5.762, 3.451, 12.731], [4.707, 4.051, 9.166], [7.844, 3.975, 8.93], [3.598, 0.368, 7.75], [8.024, 10.09, 8.494], [1.098, 7.026, 10.642], [7.551, 4.763, 14.059], [4.524, 2.376, 6.061], [1.084, 0.961, 5.829], [5.212, 10.276, 5.744], [9.383, 9.387, 5.941], [8.657, 7.89, 10.527], [9.335, 4.13, 12.19], [3.332, 1.672, 11.704], [1.238, 4.073, 5.927], [2.177, 0.593, 8.539], [4.113, 4.438, 7.718], [5.943, 0.774, 12.708], [6.049, 7.687, 5.73], [2.256, 7.922, 11.256], [2.629, 0.649, 5.348], [8.165, 9.333, 9.916], [6.67, 2.152, 12.368], [6.734, 9.429, 7.731], [9.28, 9.691, 7.546], [1.032, 0.646, 7.417], [7.264, 2.229, 10.889], [1.294, 3.262, 11.567], [10.268, 7.883, 10.311], [10.432, 10.447, 5.248], [4.257, 4.004, 6.16], [8.379, 7.835, 12.09], [7.836, 2.945, 16.385], [2.529, 9.534, 11.246], [4.108, 9.607, 11.665], [0.467, 5.274, 8.559], [4.951, 9.995, 12.994], [9.213, 8.202, 17.767], [3.931, 10.299, 14.247], [6.55, 6.152, 6.044], [5.23, 10.138, 23.808], [7.696, 8.718, 22.465], [2.68, 10.261, 23.921], [1.016, 5.307, 18.239], [6.438, 6.84, 20.245], [-0.086, 1.555, 21.877], [2.358, 3.344, 18.417], [10.203, 10.289, 23.964], [9.532, 1.715, 23.611], [0.267, 0.563, 14.827], [-0.082, 8.564, 21.868], [5.303, 5.955, 13.894], [9.299, 5.052, 23.478], [2.644, 6.724, 16.28], [7.979, 10.103, 16.509], [9.084, 3.406, 19.872], [9.119, 10.187, 19.821], [-0.019, 5.118, 21.836], [2.791, 6.919, 23.848], [7.72, 4.866, 22.294], [4.944, 1.73, 19.808], [0.295, 3.378, 23.757], [8.165, 6.744, 23.939], [6.451, 10.323, 22.238], [6.572, 8.669, 18.436], [3.857, 10.361, 20.047], [5.14, 5.29, 21.838], [2.467, 6.856, 18.312], [5.26, 1.662, 22.002], [5.01, 8.611, 19.701], [3.935, 8.601, 23.359], [1.625, 3.374, 22.232], [7.586, 10.49, 18.508], [2.448, 8.628, 21.945], [1.336, 10.324, 22.314], [6.255, 1.51, 18.133], [3.987, 1.415, 23.612], [10.213, 1.585, 19.758], [8.907, 5.14, 17.985], [9.357, 8.394, 23.516], [0.105, 6.804, 23.82], [3.918, 6.913, 19.717], [2.525, 5.166, 22.004], [8.864, 1.608, 18.254], [5.512, 2.105, 24.62], [4.982, 5.026, 19.764], [3.755, 8.844, 17.968], [8.382, 3.324, 24.32], [6.661, 6.693, 22.421], [10.186, 5.132, 19.758], [7.77, 1.234, 22.89], [1.097, 3.311, 20.098], [4.054, 5.302, 23.513], [7.559, 6.8, 18.461], [9.239, 8.339, 14.888], [3.569, 4.953, 18.185], [6.382, 10.542, 20.23], [3.211, 3.379, 23.682], [1.122, 10.35, 20.235], [6.364, 5.189, 18.211], [1.14, 6.891, 20.153], [5.283, 7.131, 23.795], [2.465, 1.51, 22.09], [1.418, 6.828, 22.25], [7.622, 3.435, 18.335], [5.18, 8.637, 21.739], [5.743, 4.657, 24.299], [3.746, 3.348, 20.13], [2.455, 10.377, 18.64], [1.272, 8.657, 18.252], [-0.179, 8.514, 19.643], [6.572, 3.172, 23.38], [2.973, 4.746, 15.076], [1.596, 3.455, 16.494], [4.365, 8.254, 15.64], [5.166, 3.726, 15.273], [3.53, 1.64, 18.199], [2.361, 1.38, 13.729], [7.304, 7.208, 13.843], [0.983, 1.417, 18.188], [6.27, 3.322, 19.91], [6.151, 1.65, 15.757], [9.83, 10.01, 13.176], [1.545, 10.18, 12.381], [10.143, 2.004, 16.247], [-0.118, 5.615, 16.193], [9.934, 3.729, 14.712], [7.373, 7.362, 16.303], [9.064, 6.868, 19.926]]}, "notes_on_the_results": {"known_limit": "Where our DFT code holds a lanthanide's 4f shell in the core, it uses pslibrary's PAW files with an added f projector. That projector was set by agreement with VASP, so a repeat in VASP isn't wholly independent. "}, "run_times": ["melt and quench of 2 cells with the learned potential PET-MAD, 64 runs (161 atoms): 2,015 to 6,331 s each on 4 vCPUs (AMD EPYC, Intel Xeon).", "r²SCAN relaxation in our DFT code, 127 runs (161 atoms): 126 to 974 s each on 16 vCPUs (AMD EPYC, Intel Xeon).", "HSE06 single point in our DFT code, 4 runs (161 atoms): 677 to 1,255 s each on 16 vCPUs (AMD EPYC, Intel Xeon)."]}